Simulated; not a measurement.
{"formula": "Fe2PtCu", "space_group": "Pmmn", "property": "orbital make-up of the electronic states", "method": {"name": "r²SCAN, with Löwdin's projections of the states", "program": "our DFT code", "known_error": "In our tests on 61 crystals, our DFT code and VASP agreed within 0.05 eV on a centre and 1 point on a share nine times in ten, but another choice of orbitals often changes a share by 10 to 60% of itself, and typically moves a centre by 0.1 eV, or by 0.3 for an early metal's d and 0.7 for a metal's p."}, "notes": ["Our DFT code projects the states on free atoms' orbitals, made orthogonal by Löwdin's method, and our own script averages over energy, so counts and shares are approximate.", "A shell's centre is the mean energy of the middle 80% of its filled states, over all its element's atoms, and its marks are the means around their 10% and 90% points. Its count includes its share of the bonds, so a formally empty shell has one too.", "Energies are from the Fermi level, and states are counted down to −12 eV. A shell may have gaps between its marks, so its centre is a mean and needn't be a level. Weight in a distant band can pull a mark far out, and the centre too.", "Densities of states are of both spins, and are converged to about 5%, except beside narrow peaks and in dips. Those at the Fermi level are averaged over about 0.1 eV, so beside a steep edge they take in its tail.", "The rest of the states lies in shells that aren't named, such as most elements' outer s, or in no orbital, as between the atoms. Most metals' empty p shells aren't projected on, so their neighbours' counts and shares take in part of that weight.", "These states are calculated without spin–orbit coupling, which would split Pt 5d.", "The remaining notes are on the crystal's structure and ground state.", "r²SCAN puts the magnetic metals Cr, Fe and Co too low in energy beside many of their compounds, so one that has been made can seem unstable, most of all where that element is among its competing phases.", "r²SCAN can give a metal moments that are too large, or that the real one lacks, and can choose the wrong order."], "structure": {"origin_choice": 2, "cell": {"a": 4.299, "b": 5.154, "c": 4.64}, "sites": [["Fe", "4e", 0.25, 0.5112, 0.1617], ["Pt", "2a", 0.25, 0.25, 0.6613], ["Cu", "2b", 0.25, 0.75, 0.6694]], "relaxed_in": "r²SCAN", "starting_structure": "a calculated one from the Alexandria database"}, "values": {"filled_shells": {"Fe 3d": {"electrons_per_atom": 6.7, "centre_eV": -2.9, "lower_mark_eV": -5.2, "upper_mark_eV": -0.7}, "Pt 5d": {"electrons_per_atom": 9.1, "centre_eV": -3.96, "lower_mark_eV": -5.8, "upper_mark_eV": -1.5}, "Cu 3d": {"electrons_per_atom": 9.7, "centre_eV": -3.17, "lower_mark_eV": -4.9, "upper_mark_eV": -1.9}}, "states_at_the_fermi_level_per_eV_per_atom": 0.5, "mean_states_per_eV_per_atom_in_ranges_from_the_fermi_level": {"−1.5 to 0 eV": 0.87, "−0.3 to 0 eV": 0.67, "0 to 0.3 eV": 0.52, "0 to 1.5 eV": 0.61}, "shares_at_the_fermi_level_percent": {"Fe 3d": 60, "Pt 5d": 11, "Cu 3d": 5, "the rest": 23}, "states_at_the_fermi_level_per_eV_per_atom_of_its_element": {"Fe 3d": 0.61, "Pt 5d": 0.22, "Cu 3d": 0.1}}, "ground_state": {"method": "r²SCAN", "program": "our DFT code", "energy_above_hull_meV_per_atom": 73, "magnetic_order": "ferromagnetic"}, "notes_on_the_results": {"notes": ["Within 1.5 eV of the Fermi level the density of states, per eV and atom and averaged over about 0.1 eV, is highest (1.42) at −1.45 eV. Within 1.5 eV of the Fermi level it is lowest (0.49) at +0.05 eV."]}, "run_times": {"this_property": ["Our DFT code, r²SCAN single point with density of states (8 atoms, 448 k-points, 2,730-point k-mesh for the density of states, spin-polarised): 35 s on 16 vCPUs (AMD EPYC)."]}}